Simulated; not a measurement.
{"formula": "NaI", "space_group": "Fm-3m", "property": "the electronic permittivity and Born charges in a chosen functional, on the same structure", "method": {"name": "the electrons' response, starting from the crystal as relaxed in r²SCAN+rVV10", "program": "our DFT code", "settings": {"functional": "hse06"}, "run_in": "HSE06", "as_run": ["Our DFT code calculated the response to a field by perturbation theory in HSE06, on the structure from r²SCAN+rVV10."], "by_quantity": ["birefringence: HSE06, on the structure from r²SCAN+rVV10, of the electrons alone, at long wavelengths; in size", "electronic permittivity: HSE06, on the structure from r²SCAN+rVV10", "refractive index: HSE06, on the structure from r²SCAN+rVV10, of the electrons alone, at long wavelengths"], "in_general": "Perturbation theory in the chosen functional, with no U, gives the electrons' response to a uniform field, with local fields and exchange and correlation. The structure and magnetic order stay the ground state's, so a difference between functionals is the electrons' alone. Against about 20 crystals' measurements, the mean permittivity in PBEsol was typically 10% high, in r²SCAN 4% high and in HSE06 2% off, more at narrow gaps. Our DFT code, or in a repeat VASP, gives the permittivity and the Born charges, and our own scripts impose the crystal's symmetry and the charges' sum rule, and take square roots for the indices."}, "notes": ["Our DFT code calculated the response to a field by perturbation theory in HSE06, on the structure from r²SCAN+rVV10."], "structure": {"cell": {"a": 6.397}, "sites": [["Na", "4a", 0, 0, 0], ["I", "4b", 0.5, 0.5, 0.5]], "relaxed_in": "r²SCAN+rVV10", "starting_structure": "a measured one from the Crystallography Open Database"}, "values": {"electronic_permittivity_in_HSE06": 3.22, "refractive_index_in_HSE06": 1.793, "birefringence_in_HSE06": 0}, "notes_on_the_results": {"notes": ["Electronic permittivity ε∞, with the ions held: 3.22. Well below the gap and above the vibrations, the mean gives a refractive index of 1.793.", "Born charges in e, as means over directions: Na +1.18, I −1.18."]}, "run_times": {"this_calculation": ["Our DFT code, HSE06 single point (2 atoms, 4×4×4 k-mesh): 3 s on 16 vCPUs (Intel Xeon).", "Our DFT code, HSE06 DFPT permittivity and Born charges with their ground state (2 atoms, 4×4×4 k-mesh, 4×4×4 k-mesh for the field's response in a reduced basis, 3×3×3 k-mesh for the exact exchange in that response): 22 s on 16 vCPUs (Intel Xeon).", "Together these used 6.7 vCPU-minutes."]}}